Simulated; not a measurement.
{"formula": "YbTi(PO4)2", "space_group": "C2/m", "property": "relaxed structure and formation energy", "method": {"name": "r²SCAN+U (U = 1.4 eV on Ti)", "program": "dft", "known_error": "On oxides and halides with a U in our tests, it missed measured formation enthalpies by 0.03 eV per atom and volumes by 1% on average."}, "notes": ["A learned potential took the relaxation's first steps, and DFT finished it. No distortion of lower symmetry was looked for, except any that an order of spins or orbitals brings, so the crystal may be unstable against one.", "The hull is built from a list of measured and predicted phases of these elements, in the same method. Most of those were relaxed by a learned potential and then loosely by DFT, which in a few left the potential's cell as it was.", "The energies of the metals with a U, and of O₂, F₂ and Cl₂, each have a shift that is fitted to measured formation enthalpies.", "The states at the Fermi level are averaged over about 0.1 eV.", "A label such as O1 counts that element's sites, in the structure's order.", "Through its 6 O, Yb shares edges with 2 Ti, and corners with 6 P. Through its 6 O, Ti shares edges with 2 Yb, and corners with 6 P. Through its 4 O, P shares corners with 3 Yb and 3 Ti.", "The formation energy is relative to fcc Yb, Ti's fitted energy, black P (measured enthalpies usually start from red P or else from white P, which lies higher) and O₂'s fitted energy.", "r²SCAN binds trivalent Yb too weakly, by about 0.6 eV for each Yb atom beyond its usual error, and divalent YbCl₂ by 0.4, in our tests against measurement. It also puts Yb's filled 4f levels too high, which narrows the gap of a compound of divalent Yb or closes it.", "r²SCAN+U can choose the wrong magnetic order, or give one to a crystal that really has none."], "caution": "Some of these results are doubtful; see the notes after them.", "structure": {"cell": {"a": 7.967, "b": 5.296, "c": 6.867, "beta": 91.84}, "sites": [["Yb", "2a", 0, 0, 0], ["Ti", "2c", 0, 0, 0.5], ["P", "4i", 0.3599, 0, 0.7339], ["O", "4i", 0.237, 0, 0.5587], ["O", "4i", 0.2773, 0, 0.9289], ["O", "8j", 0.0291, 0.2586, 0.2787]], "relaxed_in": "r²SCAN+U (U = 1.4 eV on Ti)", "before_relaxation": {"source": "a calculated one from the Alexandria database", "space_group": "C2/m", "cell": {"a": 8.088, "b": 5.261, "c": 6.965, "beta": 91.25}, "sites": [["Yb", "2a", 0, 0, 0], ["Ti", "2c", 0, 0, 0.5], ["P", "4i", 0.3575, 0, 0.7332], ["O", "4i", 0.2283, 0, 0.5654], ["O", "4i", 0.2829, 0, 0.9297], ["O", "8j", 0.0319, 0.2571, 0.2915]]}}, "values": {"formation_energy_eV_per_atom": -3.016, "energy_above_hull_meV_per_atom": 14, "band_gap_eV": 0.0, "states_at_fermi_level_per_eV_per_atom": 0.34, "unenhanced_sommerfeld_coefficient_mJ_per_K2_per_mol_of_atoms": 0.8, "density_g_per_cm3": 4.71, "volume_Å3_per_atom": 12.07, "magnetic_order": "ferrimagnetic", "kind_of_order_is_decided_in_this_method": false, "net_moment_μB_per_formula_unit": 0.0, "dimensions_of_bonding": 3, "is_polar": false, "nearest_neighbours_Å": {"P–O": 1.51, "Ti–O": 1.92, "Yb–O": 2.28}, "neighbours": {"Yb": "6 O (2 at 2.28 and 4 at 2.36 Å) [YbO₆ octahedron, angles 71 to 109°]", "Ti": "6 O (2 at 1.92 and 4 at 2.06 Å) [TiO₆ octahedron, angles 83 to 97°]", "P": "4 O (1 at 1.51, 1 at 1.53 and 2 at 1.56 Å)", "O1": "1 P at 1.53 Å and 1 Ti at 1.92 Å (P–O–Ti 140°)", "O2": "1 P at 1.51 Å and 1 Yb at 2.28 Å", "O3": "1 P at 1.56 Å, 1 Ti at 2.06 Å (P–O–Ti 131°) and 1 Yb at 2.36 Å"}, "shortest_distances_of_other_pairs_Å": {"Yb–Ti": 3.43}, "lowest_mixture_of_other_formulas": [{"formula": "TiPO4", "space_group": "Cmcm", "share_of_atoms": 0.5, "formation_energy_eV_per_atom": -2.883, "structure_is_from": "the Materials Project"}, {"formula": "YbPO4", "space_group": "I4_1/amd", "share_of_atoms": 0.5, "formation_energy_eV_per_atom": -3.178, "structure_is_from": "the Materials Project"}], "energy_above_that_mixture_meV_per_atom": 14}, "notes_on_the_results": {"notes": ["Another order lies about as low in the rougher runs, and the net moment is small, so the kind of order isn't decided.", "Another structure of this formula, one built by analogy with a form of SrTiP₂O₈, in space group C2/c, lies 3 meV per atom below the crystal, which counts as a tie, and its volume is about 2% smaller.", "Occupations of the d shells' natural orbitals, out of 1 for each spin, with U = 1.4 eV on Ti: Ti, majority 0.67, 0.26, 0.21, 0.14, 0.12 and minority 0.24, 0.20, 0.12, 0.11, 0.06.", "The electrons with a U may settle in several states, and this is the lowest that a search found in this cell.", "Any gap is under 0.05 eV. Its Fermi level lies about 0.3 eV above a gap of about 0.3 eV, with 1 electron between them for every 12 atoms, and about 0.3 eV below a gap of about 1.2 eV, with 1 hole between them for every 12 atoms.", "Its bands and formation energy have no values with spin–orbit coupling, since the further runs for that didn't find the crystal's magnetic state again. Those runs have no gap, with the coupling or without it.", "The crystal comes out as a metal with its U, which suits insulators: a U favours moments, and an order of charges or orbitals that would open a gap can be missed."]}, "run_times": {"relaxation_and_ground_state": ["The learned potential PET-MAD, first guess at the structure, which DFT may not use (12 atoms): 10 s on 4 vCPUs (Intel Xeon).", "r²SCAN+U single point, 10 runs (12 atoms): from 20 s (48 k-points, spin-polarised, light settings) to 3.0 min (147 k-points, spin-polarised, light settings) on 4 vCPUs (AMD EPYC), summing to 12 min.", "r²SCAN+U single point, 11 runs: from 20 s to 13 min (both of those: 24 atoms, 72 k-points, spin-polarised, light settings) on 16 vCPUs, summing to 57 min.", "r²SCAN+U search for the lowest filling of the orbitals, 2 runs (12 atoms, 18 k-points, spin-polarised, light settings): 81 s to 1.9 min each on 4 vCPUs (AMD EPYC).", "r²SCAN+U relaxation, 2 runs (12 atoms, 288 k-points): 76 s (8 steps) and 5.1 min (spin-polarised, 12 steps) on 16 vCPUs.", "r²SCAN+U relaxation, 2 runs (spin-polarised, 6 steps): 6.9 min (12 atoms, 588 k-points) and 10 min (24 atoms, 294 k-points) on 32 vCPUs (AMD EPYC).", "r²SCAN+U relaxation, with its SCF unconverged, 2 runs (spin-polarised): 3.2 min (12 atoms, 588 k-points) and 3.7 min (24 atoms, 294 k-points) on 16 vCPUs (Intel Xeon).", "r²SCAN+U single point with band energies, 2 runs (12 atoms, 588 k-points, spin-polarised): 5.9 min (bands at 432 k-points) and 7.8 min (bands at 17 k-points) on 16 vCPUs.", "r²SCAN+U single point with density of states (12 atoms, 147 k-points, 1,176-point k-mesh for the density of states, spin-polarised): 72 s on 16 vCPUs (Intel Xeon).", "r²SCAN+U+SOC single point with density of states (12 atoms, 147 k-points, 1,176-point k-mesh for the density of states): 22 min on 16 vCPUs (Intel Xeon).", "Together these used 39 vCPU-hours."]}}